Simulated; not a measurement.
{"formula": "AgAuZn2", "space_group": "Fm-3m", "property": "orbital make-up of the electronic states", "method": {"name": "r²SCAN, with Löwdin's projections of the states", "program": "our DFT code", "known_error": "In our tests on 61 crystals, our DFT code and VASP agreed within 0.05 eV on a centre and 1 point on a share nine times in ten, but another choice of orbitals often changes a share by 10 to 60% of itself, and typically moves a centre by 0.1 eV, or by 0.3 for an early metal's d and 0.7 for a metal's p."}, "notes": ["Our DFT code projects the states on free atoms' orbitals, made orthogonal by Löwdin's method, and our own script averages over energy, so counts and shares are approximate.", "A shell's centre is the mean energy of the middle 80% of its filled states, over all its element's atoms, and its marks are the means around their 10% and 90% points. Its count includes its share of the bonds, so a formally empty shell has one too.", "In our tests against measurement (in arXiv:1505.05245 and arXiv:2007.11150), r²SCAN put the d states of Zn and Cd 1.6 to 3.2 eV too high.", "Energies are from the Fermi level, and states are counted down to −12 eV, or −17 for Zn 3d. A shell may have gaps between its marks, so its centre is a mean and needn't be a level. Weight in a distant band can pull a mark far out, and the centre too.", "Densities of states are of both spins, and are converged to about 5%, except beside narrow peaks and in dips. Those at the Fermi level are averaged over about 0.1 eV, so beside a steep edge they take in its tail.", "These states are calculated without spin–orbit coupling, which would split Au 5d."], "caution": "Some of these results are doubtful; see the notes after them.", "structure": {"cell": {"a": 6.283}, "sites": [["Ag", "4a", 0, 0, 0], ["Au", "4b", 0.5, 0.5, 0.5], ["Zn", "8c", 0.25, 0.25, 0.25]], "relaxed_in": "r²SCAN", "starting_structure": "a calculated one from the Open Quantum Materials Database"}, "values": {"filled_shells": {"Ag 4d": {"electrons_per_atom": 9.9, "centre_eV": -5.42, "lower_mark_eV": -7.1, "upper_mark_eV": -4.3}, "Au 5d": {"electrons_per_atom": 9.8, "centre_eV": -5.18, "lower_mark_eV": -7.2, "upper_mark_eV": -4.0}, "Zn 3d": {"electrons_per_atom": 10.0, "centre_eV": -7.89, "lower_mark_eV": -8.3, "upper_mark_eV": -6.9}}, "states_at_the_fermi_level_per_eV_per_atom": 0.23, "mean_states_per_eV_per_atom_in_ranges_from_the_fermi_level": {"−1.5 to 0 eV": 0.26, "−0.3 to 0 eV": 0.24, "0 to 0.3 eV": 0.22, "0 to 1.5 eV": 0.2}, "shares_at_the_fermi_level_percent": {"Au 5d": 6, "Ag 4d": 4, "Zn 3d": 1, "the rest": 90}, "states_at_the_fermi_level_per_eV_per_atom_of_its_element": {"Ag 4d": 0.033, "Au 5d": 0.053, "Zn 3d": 0.004}}, "ground_state": {"method": "r²SCAN", "program": "our DFT code", "energy_above_hull_meV_per_atom": 0, "magnetic_order": "none"}, "notes_on_the_results": {"notes": ["Within 1.5 eV of the Fermi level the density of states, per eV and atom and averaged over about 0.1 eV, is highest (0.29) at the lower end of that range. Within 1.5 eV of the Fermi level it is lowest (0.16) at the upper end of that range.", "The rest of the states lies in shells that aren't named, such as most elements' outer s, or in no orbital, as between the atoms. At the Fermi level it is so large that the named shells are a poor description. Most metals' empty p shells aren't projected on, so their neighbours' counts and shares take in part of that weight.", "The remaining notes are on the crystal's structure and ground state.", "The crystal's relaxation began in space group Pmmn with 8 atoms in the primitive cell, and ended within 0.03 Å of the higher symmetry of space group Fm-3m.", "Learned potentials relaxed some other structures of this formula and put them higher, and DFT didn't calculate them, so one may still be lower."]}, "run_times": {"this_property": ["Our DFT code, r²SCAN single point with density of states (4 atoms, 11×11×11 k-mesh, 21×21×21 k-mesh for the density of states): 12 s on 4 vCPUs (AMD EPYC)."]}}